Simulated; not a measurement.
{"formula": "SrFePoO6", "space_group": "C2", "property": "refractive index and optical absorption", "method": {"name": "r²SCAN+U by independent particles, moved to HSE06's gap, without excitons, local fields, phonons or spin–orbit coupling", "program": "dft", "known_error": "We have no test on magnets, and in our tests on 54 other crystals with direct gaps over 1.2 eV, it missed the refractive index measured below the gap by 3% on average."}, "notes": ["The onsets share the error of HSE06's gap. In our tests on 44 magnetic insulators of 3d metals, HSE06 missed the measured gap, mostly an edge of absorption, by 0.7 eV on average, and was usually too wide.", "Coordinates of k are in the reciprocal axes of the conventional cell.", "The remaining notes are on the crystal's structure and ground state.", "Nearly all the compounds of Po from which the hull is built are copies of like elements' compounds, so a missing competing phase is likelier than usual.", "In our tests on oxides, the gap in r²SCAN with a U missed measured ones by 0.5 eV on average, and was about as often too wide as too narrow.", "r²SCAN+U can choose the wrong magnetic order, or give one to a crystal that really has none."], "caution": "Some of these results are doubtful; see the notes after them.", "values": {"refractive_index_at_long_wavelengths": 2.21, "electronic_permittivity": 4.88, "refractive_index_at_589_nm": 2.52, "refractive_index_at_589_nm_by_polarisation": {"at 19° from c": 2.13, "at 21° from a": 2.67, "along b": 2.73}, "birefringence_at_long_wavelengths": 0.364, "birefringence_at_589_nm": 0.6, "abbe_number": null, "onset_of_direct_absorption_at_1_per_μm_eV": 1.98, "onset_above_band_gap_eV": 0.1, "onset_of_direct_absorption_at_10_per_μm_eV": 2.31, "direct_absorption_at_589_nm_per_μm": 4.3, "efficiency_of_an_ideal_solar_cell_0.5_μm_thick_by_direct_absorption_percent": 16.9}, "structure": {"cell": {"a": 5.414, "b": 8.913, "c": 5.409, "beta": 91.96}, "sites": [["Sr", "2a", 0, 0, 0], ["Fe", "2b", 0, 0.6738, 0.5], ["Po", "2b", 0, 0.3331, 0.5], ["O", "4c", 0.1209, 0.5177, 0.7026], ["O", "4c", 0.1788, 0.8147, 0.6951], ["O", "4c", 0.1927, 0.1947, 0.7243]], "relaxed_in": "r²SCAN+U (U = 2.5 eV on Fe)", "starting_structure": "a guess, made by putting other elements into another crystal's structure, with its cell estimated from like compounds, by learned potentials and a fit to DFT's volumes"}, "ground_state": {"method": "r²SCAN+U", "program": "dft", "energy_above_hull_meV_per_atom": 71, "magnetic_order": "ferromagnetic"}, "notes_on_the_results": {"notes": ["Every transition is moved up by 1.17 eV, which makes the least direct gap 1.98 eV, as in HSE06. The band gap in HSE06 is 1.88 eV, and without a phonon or the flip of a spin nothing is absorbed between the two.", "The transition across r²SCAN+U's least direct gap, at the zone-boundary point k = (0, 1, 0.5), is weak: its Kane energy 2|p|²/m is 0.11 eV, as a mean over polarisations. The first transition at that point whose mean Kane energy is 1 eV or more lies 2.87 eV higher.", "Some polarisation reaches 1 per μm at 1.98 eV, and at 2.21 eV all of them do, a spread of 0.23 eV. The first polarisation lies at 5° from a and the last along c, 83° apart.", "Up to 9 eV, the mean ε₂, smoothed by 0.1 eV, has peaks of 1.6 at 2.3 eV, 3.8 at 3.8 eV, 6.0 at 4.4 eV and 4.2 at 7.7 eV.", "Light of 589 nm lies above the direct gap, so the index there is the real part of a complex one, which we haven't tested and which can change fast with the wavelength. The mean index doesn't rise from 656 nm to 486, where it is 2.44 and 2.25, so it has no Abbe number.", "Sunlight (AM1.5G) offers 17.5 mA/cm² above the band gap of 1.88 eV, of which a film 500 nm thick on a mirror, with no reflection at its front, absorbs 11.7 by direct transitions. With only the radiative loss of a perfect absorber with that gap, a film's efficiency would be 16.9%. That is as uncertain as the absorption near the edge.", "The shift exceeds the gap that it corrects, so the strength of the absorption near the edge is uncertain. Where that absorption is strong, the index is uncertain too, even at long wavelengths. In a magnet one shift for all transitions is crude, and those within an ion's own shell, which colour many such crystals, are missing. If p, d or f levels of Po form a band edge, spin–orbit coupling mixes them, which can brighten a weak or forbidden transition, though not one that parity forbids, and can shrink the spread between polarisations.", "The remaining notes are on the crystal's structure and ground state.", "The crystal's relaxation began in space group P312 with 9 atoms in the primitive cell, and didn't keep that symmetry."]}, "run_times": {"this_property": ["HSE06 single point with band energies (9 atoms, 63 k-points, bands at 6 k-points, spin-polarised): 70 s on 16 vCPUs (Intel Xeon).", "r²SCAN+U single point with independent-particle optics, 2 runs (9 atoms, 300 k-points, spin-polarised): 54 s (1 k-point for the optics, 23 empty bands) and 3.8 min (39 empty bands, k·p interpolation between the k-points) on 16 vCPUs (Intel Xeon).", "Together these used 93 vCPU-minutes."]}}